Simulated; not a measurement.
{"formula": "Ba3ScRu2O9", "space_group": "P-3m1", "property": "relaxed structure and formation energy", "method": {"name": "r²SCAN", "program": "dft", "known_error": "On oxides and halides in our tests, it missed measured formation enthalpies by 0.07 eV per atom and volumes by 1% on average. Its competing phases and elements may have used any of our builds. Put on one zero, their energies agreed within 0.13 meV per atom in nine of ten, but about one magnetic run in fifty ended in another state."}, "notes": ["A learned potential took the relaxation's first steps, and DFT finished it. No distortion of lower symmetry was looked for, except any that an order of spins or orbitals brings, so the crystal may be unstable against one.", "The hull is built from a list of measured and predicted phases of these elements, in the same method. Most of those were relaxed by a learned potential and then loosely by DFT, which in a few left the potential's cell as it was.", "In our tests the cohesive energies of 22 transition metals missed by 0.4 eV per atom on average, and a compound carries its elements' errors in proportion.", "The states at the Fermi level are averaged over about 0.1 eV.", "A label such as Ba1 counts that element's sites, in the structure's order.", "The formation energy is relative to bcc Ba, hcp Sc (ferromagnetic in r²SCAN, unlike the real metal; the moments lower that metal by about 40 meV per Sc atom), hcp Ru and O₂ molecules.", "Our list of phases has no other structure of this formula, so none was compared.", "Without a U, r²SCAN can turn an insulating oxide or halide with moments into a metal.", "The calculation leaves out spin–orbit coupling, which is strong on Ru, and can change or remove the moments, and with them the order and any gap.", "r²SCAN can give a metal moments that are too large, or that the real one lacks, and can choose the wrong order."], "caution": "Some of these results are doubtful; see the notes after them.", "structure": {"cell": {"a": 5.727, "c": 7.021}, "sites": [["Ba", "1a", 0, 0, 0], ["Ba", "2d", "1/3", "2/3", 0.3311], ["Sc", "1b", 0, 0, 0.5], ["Ru", "2d", "1/3", "2/3", 0.833], ["O", "3e", 0.5, 0, 0], ["O", "6i", 0.1723, 0.8277, 0.6737]], "relaxed_in": "r²SCAN", "before_relaxation": {"source": "a calculated one from the Alexandria database", "space_group": "P-3m1", "cell": {"a": 5.792, "c": 7.102}, "sites": [["Ba", "1a", 0, 0, 0], ["Ba", "2d", "1/3", "2/3", 0.3311], ["Sc", "1b", 0, 0, 0.5], ["Ru", "2d", "1/3", "2/3", 0.8331], ["O", "3e", 0.5, 0, 0], ["O", "6i", 0.1718, 0.8282, 0.6731]]}}, "values": {"formation_energy_eV_per_atom": -2.522, "energy_above_hull_meV_per_atom": 6, "cohesive_energy_eV_per_atom": 5.74, "band_gap_eV": 0.0, "states_at_fermi_level_per_eV_per_atom": 0.18, "unenhanced_sommerfeld_coefficient_mJ_per_K2_per_mol_of_atoms": 0.42, "density_g_per_cm3": 6.69, "volume_Å3_per_atom": 13.29, "magnetic_order": "antiferromagnetic", "kind_of_order_is_decided_in_this_method": false, "net_moment_μB_per_formula_unit": 0.0, "dimensions_of_bonding": 3, "is_polar": false, "nearest_neighbours_Å": {"Ru–O": 1.95, "Sc–O": 2.1, "Ba–O": 2.85}, "neighbours": {"Ba1": "12 O at 2.86 Å [BaO₁₂ cuboctahedron]", "Ba2": "12 O (3 at 2.85, 6 at 2.86 and 3 at 2.89 Å) [BaO₁₂ cuboctahedron]", "Sc": "6 O at 2.10 Å [ScO₆ octahedron]", "Ru": "6 O (3 at 1.95 and 3 at 2.03 Å) [RuO₆ octahedron]", "O1": "2 Ru at 2.03 Å (180° apart) and 4 Ba (2 at 2.85 and 2 at 2.86 Å)", "O2": "1 Ru at 1.95 Å, 1 Sc at 2.10 Å (Ru–O–Sc 179°) and 4 Ba (3 at 2.86 and 1 at 2.89 Å)"}, "shortest_distances_of_other_pairs_Å": {"Ba–Ru": 3.5, "Ba–Sc": 3.51}, "lowest_mixture_of_other_formulas": [{"formula": "Ba2ScRuO6", "space_group": "Fm-3m", "share_of_atoms": 0.667, "formation_energy_eV_per_atom": -2.769, "structure_is_from": "Alexandria"}, {"formula": "BaRuO3", "space_group": "P6_3/mmc", "share_of_atoms": 0.333, "formation_energy_eV_per_atom": -2.047, "structure_is_from": "the Materials Project"}], "energy_above_that_mixture_meV_per_atom": 6}, "notes_on_the_results": {"notes": ["Through its 12 O, Ba1 shares faces with 6 Ba, 2 Sc and 6 Ru, and corners with 12 Ba. Through its 12 O, Ba2 shares faces with 6 Ba, 3 Sc and 5 Ru, and corners with 12 Ba. Through its 6 O, Sc shares faces with 8 Ba, and corners with 6 Ru. Through its 6 O, Ru shares faces with 8 Ba, and corners with 3 Sc and 3 Ru (Ru–O–Ru 180°).", "The magnetic order is undecided, since the lowest states are too close to rank with confidence.", "The Ru ions lie on a symmetry axis and, by a rough count from the net moment, may have their d level partly filled, and no run started from a Jahn–Teller distortion that alternates from ion to ion. So r²SCAN could have missed a gap that needs such a distortion, or an order of the orbitals or charges."]}, "run_times": {"relaxation_and_ground_state": ["The learned potential PET-MAD, first guess at the structure, which DFT may not use (15 atoms): 10 s on 4 vCPUs (Intel Xeon).", "r²SCAN single point, 4 runs (15 atoms): from 11 s (144 k-points, light settings) to 21 s (144 k-points, spin-polarised, light settings) on 4 vCPUs (AMD EPYC), summing to 62 s.", "r²SCAN single point, 13 runs (spin-polarised): from 7 s (15 atoms, 384 k-points, light settings) to 80 s (60 atoms, 96 k-points, light settings) on 16 vCPUs (AMD EPYC), summing to 6.4 min.", "r²SCAN relaxation, 4 runs (spin-polarised): from 17 s (15 atoms, 243 k-points, 6 steps) to 3.8 min (60 atoms, 144 k-points, 5 steps) on 16 vCPUs (AMD EPYC), summing to 6.8 min.", "r²SCAN single point with band energies (30 atoms, 288 k-points, bands at 69 k-points, spin-polarised): 53 s on 16 vCPUs (AMD EPYC).", "Together these used 3.8 vCPU-hours."]}}